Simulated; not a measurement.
{"formula": "IrP3O9", "space_group": "P-1", "property": "point defect", "of": {"defect": "O vacancy", "site": ["O", "2i", 0.3297, 0.8779, 0.0689]}, "method": {"name": "r²SCAN supercell at one k-point, searched from several starting structures in PBEsol, corrected for its size, and set against HSE06's band edges", "program": "VASP 6.6.1, with our DFT code for the band edges and the permittivity, and pydefect 0.10.1 for the correction", "known_error": "Seven anion vacancies' levels were 0.6 eV from measured ones on average; formation energies were 0.5 eV off for Schottky and Frenkel pairs, nearly all in halides, and a like calculation of neutral oxygen vacancies was 0.8 eV off."}, "notes": ["Charges from +2 to −2 were calculated, in a supercell of 104 atoms whose images lie 11.7 Å apart. There, at one mean-value k-point, away from Γ, VASP relaxed ten defect structures with PBEsol, and then, with r²SCAN, the best at each charge that the defect held. A relaxation stops, often at its first step in the second functional, once it is predicted to gain under 4 meV more in the first or 8 meV in the second, and that gain is counted. One that runs out of steps may have up to 50 meV left. The size correction (after Kumagai and Oba) uses a static permittivity of 4.5 to 4.6 by axis. Of three sites it is on the one that is lowest at a charge of +2, by 0.10 and 1.14 eV in PBEsol. Its other charges were started only there, and on another site its levels may differ. Of the nine sites that O has, only three were calculated.", "The remaining notes are on the crystal's structure and ground state.", "In our tests on compounds of Rh, Ir, Pd, Pt or Au with oxygen or a halogen, the gap in r²SCAN was typically 30 to 50% narrower than HSE06's, which may itself be too wide.", "With spin–orbit coupling a gap in r²SCAN is usually too narrow, so it needn't be nearer the real one than the gap without."], "caution": "Some of these results are doubtful; see the notes after them.", "values": {"host_band_gap_eV": 4.24, "stable_charges": [0, -1], "further_charges_may_be_stable": true, "transition_levels": [{"charges": "0/-1", "above_valence_band_eV": 3.1, "below_conduction_band_eV": 1.13}], "formation_energy_with_fermi_level_at_valence_band_top_eV": {"0": 1.05, "-1": 4.16, "-2": 8.41}, "formation_energy_with_fermi_level_in_mid_gap_eV": 1.05, "growth_for_these_energies": {"favours_the_defect": "most", "chemical_potentials_from_elements_at_0_K_eV": {"O": -2.0}, "in_equilibrium_with": ["elemental Ir", "solid P₂O₅ from the Materials Project"]}, "opposite_growth": {"chemical_potentials_from_elements_at_0_K_eV": {"O": -1.1}, "in_equilibrium_with": ["O₂ gas at 1000 K and 1 bar"], "adds_to_formation_energy_eV": 0.9}, "unpaired_electrons": {"0": 0, "-1": 1}, "capture_of_a_carrier": {"charge_before": -1, "captures": "hole", "zero_phonon_line_eV": 3.1, "relaxation_energy_eV": 1.62, "mean_phonon_energy_meV": 59, "huang_rhys_factor": 27.4, "classical_barrier_to_nonradiative_capture_eV": 0.34, "emission_peak_if_radiative_eV": 1.48, "emission_width_at_300_K_eV": 0.81}}, "structure": {"cell": {"a": 5.012, "b": 7.053, "c": 10.382, "alpha": 98.48, "beta": 92.13, "gamma": 92.15}, "sites": [["Ir", "1a", 0, 0, 0], ["Ir", "1g", 0, 0.5, 0.5], ["P", "2i", 0.2363, 0.3076, 0.2303], ["P", "2i", 0.4767, 0.0478, 0.8202], ["P", "2i", 0.4997, 0.3349, 0.6411], ["O", "2i", 0.0858, 0.2925, 0.3505], ["O", "2i", 0.0904, 0.2688, 0.1003], ["O", "2i", 0.1873, 0.0789, 0.8429], ["O", "2i", 0.2042, 0.3538, 0.6254], ["O", "2i", 0.3297, 0.8779, 0.0689], ["O", "2i", 0.3385, 0.6613, 0.4769], ["O", "2i", 0.3807, 0.5133, 0.2387], ["O", "2i", 0.452, 0.8608, 0.3062], ["O", "2i", 0.485, 0.1721, 0.2305]], "relaxed_in": "r²SCAN", "starting_structure": "a calculated one from the Materials Project"}, "ground_state": {"method": "r²SCAN", "program": "our DFT code", "energy_above_hull_meV_per_atom": 0, "magnetic_order": "none"}, "notes_on_the_results": {"notes": ["Aligned by the mean electrostatic potential, HSE06's valence-band top lies 0.95 eV below r²SCAN's, and its conduction-band bottom 0.57 eV above r²SCAN's, whose gap is 2.71 eV with the supercell's settings. These values leave out spin–orbit coupling, which narrows the ground state's gap by 0.15 eV. Unless it is said below, a deep level stays put while those edges move, so its depth changes by that edge's shift.", "At a charge of 0, its nearest P (at first 1.50 Å away) moves about 0.5 Å inwards. At a charge of −1, with one unpaired electron and 82% of the atoms' spin on one Ir, its nearest P (at first 1.50 Å away) moves about 0.4 Å inwards.", "At a charge of −2 it or the atoms near it can rearrange, but the best such structure that was found misses being stable by 0.01 eV where it comes nearest: its nearest P (at first 1.50 Å away) moves about 0.75 Å inwards.", "At a charge of −1 the defect can capture a hole from the valence-band top, which frees 3.10 eV. The atoms then move, by 5.2 amu^½ Å in mass-weighted distance, and give 1.62 eV to phonons, so the emission peaks at 1.48 eV. Of that relaxation, 0.22 eV is the correction for the cell's size, mostly for the ions' polarisation beyond it. The motion and its forces are only those within the cell. By the forces that set off that motion, the phonons' mean energy is 59 meV, and so the Huang–Rhys factor is 27. That makes the band 0.73 eV wide at half its height in the cold, and 0.81 eV at 300 K. The two states' parabolas cross 0.34 eV up, which is the classical barrier to capture without light. Any error in HSE06's gap passes into these energies. Stiff modes rule the phonons' mean energy, so the Huang–Rhys factor is a lower bound. The hole is taken from its band's edge, though by this method it first traps itself in this crystal, by 0.55 eV, which would lower the zero-phonon line by as much. In our tests in GaN, this method's emission peaks were 0.15 to 0.9 eV too low.", "At a charge of +2, the P that has lost its O may regain a fourth bond by sharing an anion from nearby. Two thirds of such vacancies relaxed to that form in our runs, but no starting structure had it, and this one may have missed it. Of eight that missed it and were repeated in a larger supercell, two reached it there, in zircon-type YVO₄ and ScVO₄, and their energies fell by 1.7 and 1.0 eV. So here the energy at +2 may be too high, and a level too low or missing.", "O₂ is taken as no richer than at 1000 K and 1 bar, and all else is at 0 K. With the Fermi level less than 0.08 eV below the conduction-band bottom its energy is below zero, so it would form until it had pushed the Fermi level back.", "By this method, the last electron at a charge of −1 is bound hardly more deeply, if at all, than one that traps itself in the perfect crystal, which gains 1.13 eV with its self-interaction avoided. So it may belong or pass to the host, and that charge may not be stable. In such a compound of Ir, HSE06's gap may be too wide as well as too narrow, and the levels' depths err with it. The edges' error also passes into the formation energies of charged states, and of those with a shallow or localised carrier."]}, "run_times": {"this_property": ["Our DFT code, r²SCAN single point (26 atoms, 30 k-points): 19 s on 4 vCPUs (AMD EPYC).", "Our DFT code, HSE06 single point with band energies (26 atoms, 30 k-points, bands at 6 k-points): 3.2 min on 16 vCPUs (AMD EPYC).", "Our DFT code, r²SCAN single point with band energies (26 atoms, 64 k-points, bands at 4 k-points): 11 s on 16 vCPUs (AMD EPYC).", "Our DFT code, r²SCAN DFPT Γ-point phonons, permittivity and Born charges with their ground state (26 atoms, 48 k-points, further k-points of its own for the field's response): 98 s on 16 vCPUs (AMD EPYC).", "pydefect, finite-size charge corrections, 12 runs: 2 to 3 s each on 4 vCPUs, summing to 27 s.", "Its runs, timed or not, include those on the perfect crystal, and any on an element, but not those behind its hull of competing phases."]}}